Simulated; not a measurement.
{"formula": "Y5CoTe4", "space_group": "I4/m", "property": "band gap", "method": {"name": "HSE06, without phonons or spin–orbit coupling, but for the values that name the coupling", "program": "dft", "known_error": "In our tests on 44 magnetic insulators of 3d metals, HSE06 missed the measured gap, mostly an edge of absorption, by 0.7 eV on average, and was usually too wide."}, "notes": ["Whether the gap is direct is judged in the zone of the magnetic cell, which is twice as large as the crystal's primitive cell and folds its bands.", "HSE06 can open a false gap in a magnetic chalcogenide, pnictide or intermetallic compound of V, Cr, Fe, Co or Ni that is really a metal, or make a real gap far too wide: in one of our tests three times the measured one.", "That is with the moments along c, and is only an estimate, since a magnet's band edges may be other states in the two methods.", "The remaining notes are on the crystal's structure and ground state.", "r²SCAN+rVV10 can choose the wrong magnetic order, or give one to a crystal that really has none."], "caution": "The crystal's structure or ground state is in some doubt; see the notes after the results.", "values": {"band_gap_eV": 0.49, "gap_type": "indirect", "least_direct_gap_eV": 0.59, "band_gap_with_spin_orbit_eV": 0.49}, "structure": {"cell": {"a": 9.651, "c": 6.088}, "sites": [["Y", "2a", 0, 0, 0], ["Y", "8h", 0.2475, 0.4113, 0], ["Co", "2b", 0, 0, 0.5], ["Te", "8h", 0.0902, 0.6911, 0]], "relaxed_in": "r²SCAN+rVV10", "starting_structure": "a calculated one from the Alexandria database"}, "ground_state": {"method": "r²SCAN+rVV10", "program": "dft", "energy_above_hull_meV_per_atom": 41, "band_gap_eV": 0.24, "band_gap_with_spin_orbit_eV": 0.24, "magnetic_order": "antiferromagnetic"}, "notes_on_the_results": {"notes": ["Spin–orbit coupling doesn't change the gap in r²SCAN+rVV10 on this structure, and so is taken not to change HSE06's.", "The coupling changes the ground state's gap by at most a third, and on average narrows its direct gaps by under a third of the least one, so the bands are taken not to be inverted by it.", "The remaining notes are on the crystal's structure and ground state.", "The ground state's band edges weren't searched for again with spin–orbit coupling, so its gap with that may be too wide.", "Calculated moments can open a gap as narrow as this crystal's in one that is really a metal, as r²SCAN's do in TaSe₂, though a real gap may also be wider."]}, "run_times": {"this_property": ["HSE06 single point with band energies, 4 runs (20 atoms, 18 k-points, spin-polarised): from 90 s (bands at 14 k-points) to 1.8 min (bands at 15 k-points) on 32 vCPUs (AMD EPYC), summing to 6.5 min.", "PBEsol+U single point, 2 runs (20 atoms, 6 k-points, spin-polarised): 16 to 19 s each on 4 vCPUs (AMD EPYC).", "PBEsol+U search for the lowest filling of the orbitals (20 atoms, 6 k-points, spin-polarised, light settings): 53 s on 4 vCPUs (AMD EPYC).", "Together these used 3.6 vCPU-hours."]}}